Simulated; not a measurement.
{"layers_of": "iPr-amd", "formula": "C8H17N2", "series": "Only the coverage changes.", "abbreviations": {"iPr-amd": "N,N'-diisopropylacetamidinate, C8H17N2"}, "face": "Co(0001)", "about": "Part of a network of reactions for the thermal atomic layer deposition of Co on itself. The slab was cut from the crystal at rev-vdW-DF2's lattice (a = 2.478, c = 4.003 Å), and is 6.0 Å thick, with its lowest 50% of atoms held. It's a magnet in rev-vdW-DF2, with up to 1.7 μB on an atom, and the learned potentials that proposed its structures take no spin. In rev-vdW-DF2's tests of this slab with Cl, CO and an adatom, a finer k-mesh than the energies' moved an energy of adsorption by up to 0.02 eV (1.2%), a wider cell (where the site was the same) by 0.01 eV (0.7%), and more held layers by 0.02 eV (0.9%), where the percentages are of those energies' mean size. r²SCAN+rVV10 makes the clean slab a stronger magnet than rev-vdW-DF2 does (1.80 μB an atom against 1.67), and can stand apart on it: counted from CH₄ and H₂, it puts a C atom 0.67 eV higher, against at most 0.13 on the pure metals without spin.", "method": "Plane-wave PAW DFT in our DFT code. rev-vdW-DF2 made the structures and vibrations, from starts that learned potentials proposed, and r²SCAN+rVV10, optB88-vdW and RPBE are single points on those structures. optB88-vdW is close kin to rev-vdW-DF2, so their agreement shows little. RPBE has no dispersion, so it binds large fragments too weakly, to the slab and to each other. A star marks what is adsorbed. Energies are electronic, with no zero-point energy unless they say so. PET-MAD ran with D3 dispersion. The slab is Co100, with its lowest 50 atoms held, in a cell of 1.33 nm² by 25 Å, with a dipole correction. Its k-mesh is 2×2 shifted for structures and 2×2 shifted for energies, which are extrapolated from a Gaussian smearing of 0.2 eV. Each energy had a search for lower electronic states. rev-vdW-DF2's also tested for a magnet, and the other methods have spin only where it found one. Each layer is the lowest that was found with every copy whole and touching the slab, and with no atom of the slab over about 1.8 Å from its site. It has to repeat with the cell, so an order that doesn't fit is missed. Copies may not come within bonding distance, of about 1.25 single bonds, except by metal, Si or B atoms, or as bare P. Nothing here tests a layer against breaking up, or against a compound of the film. The cell holds only a few copies, and some counts can't pack evenly in it. So where the binding jumps, and by how much, depends on the cell as well as on the ligand. ", "known_errors": ["Against 9 binding energies of H, O and small molecules on Ru, Rh and Ir, derived from measurements, the mean absolute error was 0.33 eV (29% of the mean size) in rev-vdW-DF2, 0.49 (43%) in r²SCAN+rVV10, 0.33 (29%) in optB88-vdW and 0.29 (25%) in RPBE. In rev-vdW-DF2, all of them were too strong. RPBE's error is mostly that of NH₃ and two alkanes, which it binds too weakly or not at all. In rev-vdW-DF2, 7 differences between them of over 0.2 eV (0.61 on average) were 25% off, and 100% had the right sign. So rev-vdW-DF2 missed our pass mark (0.2 eV and 25%, with differences under 50% off and 85% right in sign). Trends between faces are barely tested. No measured case had a halogen, a precursor or a large ligand, or was on Mo or a compound.", "Against the 7 densest layers seen in vacuum on Ru and Rh, the mean absolute error was 0.10 of a layer (17% of the mean size) in rev-vdW-DF2, 0.14 (23%) in r²SCAN+rVV10, 0.10 (17%) in optB88-vdW and 0.08 (14%) in RPBE. Ours end where one more molecule binds by under 30 kT, partly at assumed temperatures, and Cl's and Br's were 56% and 31% too dense in rev-vdW-DF2, though slow sticking may limit the measured ones. Against 2 measured falls of binding with coverage on Ru, the mean absolute error was 0.18 eV (41% of the mean size) in rev-vdW-DF2, 0.15 (34%) in r²SCAN+rVV10, 0.18 (40%) in optB88-vdW and 0.07 (16%) in RPBE. So rev-vdW-DF2 met our pass mark (20% in the layers, and 0.2 eV and 50% in the falls). No measured case was of a large ligand, or on Mo or a compound.", "For 42 random fragments and faces, a search twice as long from another seed differed by 0.010 eV a copy on average over 216 counts (4% of their mean change with coverage), and 0.24 at worst, where no atom of the slab had moved by over 0.8 Å. Where one had, it was 0.037 eV a copy on average over 69 counts (11% of their mean change with coverage), and 0.23 at worst.", "In 54 random cases with no spin in the narrower cells, VASP's r²SCAN+rVV10 gave the changes in a copy's mean energy with coverage within 0.011 eV of this program's on average (2.4% of their mean size), and 0.05 eV at worst."], "search": "At each count the learned potential PET-MAD began 48 to 96 relaxations, of ordered and random arrangements and of changes to the lowest. Another learned potential also ranked the lowest, with short anneals. DFT relaxed up to 5 of each count, and a lower one may exist.", "reaction": "8 CH4(g) + 2 NH3(g) → iPr-amd* + 10.5 H2(g)", "how_to_read": "A further copy's energy is the mean for those added since the row before. Structures have z from the clean slab's highest atom, and leave out H. Distances between copies leave out H.", "clean_face_in_rev-vdW-DF2": {"sides_Å": [[12.39, 0.0], [-6.2, 10.73]], "repeats_of_its_smallest_cell": 25, "work_function_eV": 5.22, "highest_atoms_Å": "Co 0.00 1.43 -1.94; Co -1.24 3.58 -1.94; Co -2.48 5.72 -1.94; Co -3.72 7.87 -1.94; Co -4.96 10.02 -1.94; Co 2.48 1.43 -1.94; Co 1.24 3.58 -1.94; Co 0.00 5.72 -1.94; Co -1.24 7.87 -1.94; Co -2.48 10.02 -1.94; Co 4.95 1.43 -1.94; Co 3.72 3.58 -1.94; Co 2.48 5.72 -1.94; Co 1.24 7.87 -1.94; Co 0.00 10.02 -1.94; Co 7.43 1.43 -1.94; Co 6.19 3.58 -1.94; Co 4.95 5.72 -1.94; Co 3.72 7.87 -1.94; Co 2.48 10.02 -1.94; Co 9.91 1.43 -1.94; Co 8.67 3.58 -1.94; Co 7.43 5.72 -1.94; Co 6.19 7.87 -1.94; Co 4.95 10.02 -1.94; Co 1.24 0.72 0.00; Co 0.00 2.86 0.00; Co -1.24 5.01 0.00; Co -2.48 7.16 0.00; Co -3.72 9.30 0.00; Co 3.71 0.72 0.00; Co 2.48 2.86 0.00; Co 1.24 5.01 0.00; Co 0.00 7.16 0.00; Co -1.24 9.30 0.00; Co 6.19 0.72 0.00; Co 4.95 2.86 0.00; Co 3.71 5.01 0.00; Co 2.48 7.16 0.00; Co 1.24 9.30 0.00; Co 8.67 0.72 0.00; Co 7.43 2.86 0.00; Co 6.19 5.01 0.00; Co 4.95 7.16 0.00; Co 3.71 9.30 0.00; Co 11.15 0.72 0.00; Co 9.91 2.86 0.00; Co 8.67 5.01 0.00; Co 7.43 7.16 0.00; Co 6.19 9.30 0.00"}, "layers": [{"copies": 1, "per_nm²": 0.8, "each_further_copy_eV": {"rev-vdW-DF2": 5.38, "r²SCAN+rVV10": 6.0, "optB88-vdW": 5.19, "RPBE": 9.09, "range": "3.90 eV, 61% of their mean size (0.81 eV without RPBE)", "signs": "agree"}, "in_rev-vdW-DF2": {"copies_by_their_bonds": {"H to 1 Co; N to 1 Co; N to 2 Co": 1}, "bonds_to_the_slab_Å": {"H–Co": "1.82", "N–Co": "1.95 to 2.15"}, "mean_bader_charge_e": -0.46, "work_function_eV": 3.99, "moment_of_the_cell_μB": {"clean": 165.6, "with_it": 165.16}, "largest_move_of_a_slab_atom_Å": 0.14, "structure_Å": "C 4.59 5.94 4.14; C 4.61 5.72 2.64; N 5.68 6.14 1.88; C 6.87 6.72 2.58; C 6.64 8.02 3.36; C 7.75 5.69 3.30; N 3.59 5.17 2.02; C 2.35 4.74 2.73; C 1.61 5.83 3.51; C 2.50 3.41 3.46"}}, {"copies": 2, "per_nm²": 1.5, "each_further_copy_eV": {"rev-vdW-DF2": 5.61, "r²SCAN+rVV10": 6.27, "optB88-vdW": 5.39, "RPBE": 10.01, "range": "4.62 eV, 68% of their mean size (0.88 eV without RPBE)", "signs": "agree"}, "mean_of_all_copies_eV": {"rev-vdW-DF2": 5.49, "r²SCAN+rVV10": 6.14, "optB88-vdW": 5.29, "RPBE": 9.55}, "in_rev-vdW-DF2": {"copies_by_their_bonds": {"C to 1 Co; N to 2 Co (×2)": 1, "H to 1 Co; N to 1 Co; N to 2 Co": 1}, "bonds_to_the_slab_Å": {"C–Co": "2.05", "H–Co": "1.81", "N–Co": "1.96 to 2.17"}, "to_the_nearest_other_copy_Å": "3.72", "mean_bader_charge_e": -0.63, "work_function_eV": 3.46, "moment_of_the_cell_μB": {"clean": 165.6, "with_it": 164.29}, "largest_move_of_a_slab_atom_Å": 0.2, "structure_Å": "C 7.22 9.03 3.02; C 6.15 8.64 2.02; N 6.08 7.27 1.62; C 6.02 6.21 2.68; C 4.79 6.38 3.56; C 7.29 6.00 3.52; N 5.06 9.46 1.76; C 4.69 10.60 2.68; C 5.72 11.61 3.18; C 3.90 10.02 3.86; C -0.31 10.14 4.15; C -0.07 10.23 2.66; N -0.06 9.10 1.89; C -0.10 7.76 2.56; C -1.40 7.43 3.31; C 1.18 7.36 3.28; N 0.05 11.40 2.06; C 0.15 12.68 2.81; C 1.47 12.82 3.57; C -1.11 13.08 3.58"}}, {"copies": 3, "per_nm²": 2.3, "each_further_copy_eV": {"rev-vdW-DF2": 7.95, "r²SCAN+rVV10": 8.4, "optB88-vdW": 7.71, "RPBE": 13.73, "range": "6.02 eV, 64% of their mean size (0.69 eV without RPBE)", "signs": "agree"}, "mean_of_all_copies_eV": {"rev-vdW-DF2": 6.31, "r²SCAN+rVV10": 6.89, "optB88-vdW": 6.1, "RPBE": 10.94}, "in_rev-vdW-DF2": {"copies_by_their_bonds": {"C to 1 Co; N to 2 Co (×2)": 2, "N to 1 Co; N to 2 Co": 1}, "bonds_to_the_slab_Å": {"C–Co": "1.98 to 2.10", "N–Co": "1.99 to 2.27"}, "to_the_nearest_other_copy_Å": "2.91 to 3.15", "mean_bader_charge_e": -0.74, "work_function_eV": 3.02, "moment_of_the_cell_μB": {"clean": 165.6, "with_it": 163.58}, "largest_move_of_a_slab_atom_Å": 0.28, "structure_Å": "C 6.95 8.75 3.26; C 6.03 8.42 2.10; N 6.11 7.10 1.62; C 6.20 6.00 2.63; C 5.12 6.11 3.72; C 7.59 5.74 3.21; N 4.87 9.14 1.84; C 4.33 10.08 2.87; C 5.04 11.42 2.93; C 4.19 9.47 4.28; C 0.70 10.21 4.18; C 0.45 10.35 2.69; N 0.19 9.25 1.91; C 0.11 7.95 2.60; C -1.09 7.85 3.56; C 1.47 7.44 3.13; N 0.46 11.54 2.12; C 0.78 12.77 2.90; C 2.27 12.92 3.13; C 0.04 13.07 4.23; C 2.98 3.84 2.78; C 1.90 3.19 1.93; N 0.69 3.91 1.73; C -0.23 3.90 2.91; C 0.32 4.40 4.27; C -1.51 4.64 2.60; N 1.83 1.80 1.78; C 2.36 0.87 2.81; C 3.82 0.56 2.71; C 2.01 1.24 4.26"}}, {"copies": 4, "per_nm²": 3.0, "each_further_copy_eV": {"rev-vdW-DF2": 11.65, "r²SCAN+rVV10": 12.06, "optB88-vdW": 11.2, "RPBE": 16.43, "range": "5.23 eV, 41% of their mean size (0.86 eV without RPBE)", "signs": "agree"}, "mean_of_all_copies_eV": {"rev-vdW-DF2": 7.65, "r²SCAN+rVV10": 8.18, "optB88-vdW": 7.37, "RPBE": 12.31}, "in_rev-vdW-DF2": {"copies_by_their_bonds": {"N to 1 Co (×2)": 2, "H to 1 Co; N to 1 Co (×2)": 1, "H to 1 Co; N to 1 Co": 1}, "bonds_to_the_slab_Å": {"H–Co": "1.79 to 1.82", "N–Co": "1.99 to 2.08"}, "to_the_nearest_other_copy_Å": "2.81 to 2.98", "mean_bader_charge_e": -0.55, "work_function_eV": 3.31, "moment_of_the_cell_μB": {"clean": 165.6, "with_it": 165.17}, "largest_move_of_a_slab_atom_Å": 0.42, "structure_Å": "C -0.10 8.86 4.43; C -0.04 9.22 2.96; N -1.15 9.48 2.26; C -2.45 9.70 2.93; C -2.58 10.06 4.42; C -3.08 10.89 2.22; N 1.16 9.24 2.35; C 2.37 9.16 3.21; C 2.47 9.88 4.60; C 3.55 9.61 2.39; C 0.32 3.85 4.42; C 0.54 3.80 2.92; N 0.05 2.76 2.23; C -0.68 1.67 2.94; C -0.11 1.05 4.23; C -2.14 2.01 3.19; N 1.18 4.78 2.27; C 2.02 5.80 2.95; C 3.48 5.59 2.53; C 2.05 6.02 4.49; C 8.27 7.15 4.12; C 8.09 6.46 2.78; N 7.02 6.77 2.03; C 6.07 7.72 2.63; C 5.51 7.43 4.04; C 6.64 9.13 2.49; N 8.98 5.59 2.29; C 10.15 5.30 3.15; C 11.16 6.40 2.93; C 9.90 5.07 4.68; C 3.12 2.82 3.49; C 4.59 2.65 3.56; N 5.30 2.88 2.41; C 6.74 2.75 2.62; C 7.36 3.52 3.78; C 7.06 1.29 2.68; N 5.17 2.30 4.69; C 4.49 2.43 5.96; C 5.10 1.46 6.97; C 4.65 3.87 6.48"}}], "denser_layers": "The search stopped once further copies bound over 3.5 eV more weakly than a lone one on PET-MAD. Beyond 3 in the cell further copies bind over 3.5 eV more weakly than a lone one in rev-vdW-DF2, so those rows are forced packings. A real layer may saturate well before that.", "lower_structures": ["In rev-vdW-DF2, with 4 in the cell, a start in which a copy rose out of contact with the slab ended 3.20 eV a cell lower, so that layer is at best metastable."], "whether_the_methods_agree_on_further_copies": {"margin_eV": 0.05, "on_each_member's_sign": {"agree": 4, "disagree": 0}, "on_each_pair's_order": {"agree": 6, "disagree": 0}}, "doubts": ["Some of these results are doubtful; see the notes after them."], "notes_on_the_results": {"doubts": ["The layer of 2 changes the cell's moment by -1.3 μB in rev-vdW-DF2, but by +1.1 in r²SCAN+rVV10, so their magnetic states may differ.", "The layer of 3 changes the cell's moment by -2.0 μB in rev-vdW-DF2, but by +1.6 in r²SCAN+rVV10, so their magnetic states may differ.", "The layer of 4 changes the cell's moment by -0.4 μB in rev-vdW-DF2, but by +2.5 in r²SCAN+rVV10, so their magnetic states may differ.", "The layer of 4 had the program's warning on its electronic state: density in vacuum."]}, "run_times": ["a search for a fragment's layers with the learned potential PET-MAD (235 atoms): 3,897 s on 16 vCPUs (Intel Xeon).", "anneals by molecular dynamics, and relaxations with a learned potential, and not DFT, 4 runs (127 to 208 atoms): 94 to 173 s each on one shared H100.", "relaxations with a learned potential, and not DFT, 4 runs (127 to 208 atoms): 2 to 11 s each on one shared H100.", "rev-vdW-DF2 relaxation of a slab in our DFT code, 19 runs (100 to 208 atoms): 225 to 6,738 s each on 16 vCPUs (AMD EPYC, Intel Xeon).", "rev-vdW-DF2 single point on a slab in our DFT code, with a search for lower electronic states, 6 runs (100 to 208 atoms): 319 to 685 s each on 16 vCPUs (AMD EPYC, Intel Xeon).", "r²SCAN+rVV10 single point on a slab in our DFT code, with a search for lower electronic states, 5 runs (100 to 208 atoms): 678 to 2,865 s each on 16 vCPUs (AMD EPYC, Intel Xeon).", "optB88-vdW single point on a slab in our DFT code, with a search for lower electronic states, 5 runs (100 to 208 atoms): 289 to 1,122 s each on 16 vCPUs (AMD EPYC, Intel Xeon).", "RPBE single point on a slab in our DFT code, with a search for lower electronic states, 5 runs (100 to 208 atoms): 297 to 1,438 s each on 16 vCPUs (AMD EPYC, Intel Xeon)."]}